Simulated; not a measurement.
{"title": "Electromigration: the electrons' wind on dissolved Ga as it jumps into a vacancy of Ta", "method": "Plane-wave PAW DFT, at 570 eV with a Fermi–Dirac smearing of 0.1 eV and no spin–orbit coupling, in a cell of 64 sites at the cold lattice. r²SCAN relaxed this named jump's ends, from shaken starts, and its path, by a nudged elastic band of five images, and searched its start and top for lower electronic states. Other routes through the crystal weren't searched here. On a spline through that band, and with no further relaxation, 9 images (half of them by symmetry) gave self-consistent Hamiltonians on 5×5×5 k-points, which the program projected on s, p and d orbitals on 2×2×2. The highest energy is that of a parabola through the top three. The wind is from our own script, and not from that program. It sets each Hamiltonian into the infinite crystal, solves for the scattered waves at the Fermi level (broadened by 0.06 eV) to all orders, fills them as a current would with one relaxation time for all, and sums their work on the atom and its yielding neighbours. Between images it interpolates the Hamiltonians by a cubic, and takes more points of that wherever the force peaks. PBEsol, RPBE and LAK take the same path, scaled to each one's own volume of the crystal, and start from the same spin state. This is a jump in the bulk, whereas atoms in a thin line mostly move along its boundaries and faces. LAK's energies aren't given.", "our tests": "From cells of 64 sites to ones of 108 or 125, r²SCAN's K changed by 1 to 11% for the own atoms of Al, Cu and Mo, by 9 µΩ·cm (over half of a value near zero) for Rh's, and by 40% for Ni in NiAl. From about 100 sites to twice as many, it changed by 7% for that jump and by 4% for one of Al in CuAl2. Twice as many images changed it by 2% or less for Mn in Cu and Nb in Al3Nb, by 3 and 12 µΩ·cm (17% and nearly all, of values near zero) for Ir in IrAl and Rh in RhSi, and by 6 to 48% for Co in Cu, Rh, Ir, W and Co2Si, whose electronic state seems to switch on the way. A band of 11 images changed it by at most 5% in five crooked jumps, and twice the broadening raised Mo's by 11%. On unrelaxed jumps in PBEsol, a rough second route through the program's own linear response gave the force at the top within about 15% in Cu and Al and 35% in Mo. The single relaxation time is untested, and matters most where electrons and holes nearly cancel.", "lab check": "This method missed its lab check. Against 14 firmly measured effective charges times resistivities, nearly all in noble or simple metals, the main method had the wrong sign in 1 (sodium, whose cold cell distorted), and erred by a factor of 1.7 on average, with a wrong sign counted as tenfold. Against 14 less certain ones it had the wrong sign in 4, and the factor was 3.3. In transition metals its sign was wrong in 3 of 4. Most measurements include the direct force, and laboratories differ severalfold. We found none for Ru, Mo, Rh, Ir, W or a compound.", "host": {"formula": "Ta", "structure": "bcc", "space group": "Im-3m (229)", "a, b and c in r²SCAN, Å": [3.305, 3.305, 3.305]}, "jump": {"sites": "from the Ta site to another", "length, Å": 2.86, "in units of a, b and c": [0.5, 0.5, 0.5]}, "result": {"about": "K is the current's work over the whole jump, divided by the jump's length, the charge e and the current density. It's negative where the atom is pushed along the electrons' flow, towards the anode, and K over the metal's resistivity is the wind's part of this jump's effective charge Z*. The field's direct force isn't in it. An element's measured Z* combines all the jumps that carry it through the crystal, and a solute's also has the flow of vacancies around it.", "the wind's coefficient K, in µΩ·cm, for a current along the jump": {"r²SCAN": 82, "PBEsol": 84, "RPBE": 85, "LAK": 67}, "K with the Fermi level 0.05 eV lower and higher, in r²SCAN": [81, 83], "direction": "As calculated, with the current along the jump, the wind pushes it against the electrons' flow in each method, and their range is 23% of their mean. K's real sign may be the opposite, since this method often had the wrong sign against the few, uncertain measurements in transition metals.", "the size of its mean force at 10 MA/cm², in r²SCAN, eV/µm": 0.082, "the highest energy over the start, with no current, eV": {"r²SCAN": 0.59, "PBEsol": 0.52, "RPBE": 0.43}, "rates": {"about": "The common logarithm of (kT/h) exp(−E/kT), per second, for this jump once the vacancy is there, with the highest energy as E. The prefactor is assumed, so it may be a power of ten or two off. In our tests, larger cells changed such barriers by up to 7%, or by up to about 2.5 powers of ten at 105 °C.", "105 °C": {"r²SCAN": 5.0, "PBEsol": 6.0, "RPBE": 7.2}, "400 °C": {"r²SCAN": 8.7, "PBEsol": 9.3, "RPBE": 9.9}}}, "along the path, in r²SCAN": {"the atom's progress along the jump at each image, Å": [0.03, 0.36, 0.71, 1.07, 1.43, 1.79, 2.15, 2.5, 2.83], "energy at each image, eV": [0.0, 0.1, 0.31, 0.51, 0.59, 0.51, 0.31, 0.1, 0.0], "K in each stretch between images, µΩ·cm": [201, 120, 33, -8, -8, 33, 120, 202], "its nearest atoms in r²SCAN, Å": {"at the start": ["3 Ta at 2.86", "1 Ta at 2.87", "2 Ta at 2.88", "1 Ta at 2.98", "2 Ta at 3.19", "1 Ta at 3.20", "3 Ta at 3.33"], "at the top": ["4 Ta at 2.76", "2 Ta at 2.77"]}, "the whole defect's resistivity, µΩ·cm per at.%": {"by our script, with Ziman's formula, along the jump": {"at the start": 10.5, "at the middle image": 9.45}, "at the start, as a mean over directions": {"by that formula": 10.6, "by the program's own solver, in r²SCAN": 10.4}}}, "series": ["The electrons' wind on dissolved Ga in conductors for wiring", "The electrons' wind on atoms that jump 2.86 Å into a vacancy of Ta"], "structures, in r²SCAN": {"crystal": {"primitive vectors, Å": [[-1.6527, 1.6527, 1.6527], [1.6527, -1.6527, 1.6527], [1.6527, 1.6527, -1.6527]], "atoms, Å": ["Ta 0 0 0"], "supercell, in primitive vectors": [[4, 0, 0], [0, 4, 0], [0, 0, 4]]}, "the jump's two sites, Å": [[0.0, 0.0, 0.0], [1.6527, 1.6527, 1.6527]], "the atom and its nearest at the start, from its first site": ["Ga 0.02 0.02 0.018", "Ta -1.638 -1.637 1.65", "Ta 1.653 -1.638 -1.639", "Ta -1.64 1.654 -1.64", "Ta 1.64 1.636 -1.723", "Ta -1.727 1.636 1.637", "Ta 1.64 -1.723 1.639", "Ta -1.698 -1.701 -1.697", "Ta 0.104 3.207 0.104", "Ta 0.104 0.107 3.209", "Ta 3.215 0.102 0.101", "Ta -0.023 -0.024 -3.31", "Ta -0.023 -3.312 -0.023", "Ta -3.314 -0.025 -0.026", "Ta 0.051 3.244 3.243", "Ta 3.245 0.054 3.245", "Ta 3.248 3.247 0.048"], "the atom and its nearest at the top, from its first site": ["Ga 0.826 0.826 0.826", "Ta 1.616 1.614 -1.701", "Ta 0.037 0.039 3.354", "Ta 1.62 -1.7 1.619", "Ta 0.032 3.353 0.034", "Ta -1.703 1.617 1.617", "Ta 3.356 0.036 0.036", "Ta -1.57 1.574 -1.57", "Ta 3.223 0.078 3.223", "Ta 0.077 3.222 3.223", "Ta 1.576 -1.569 -1.57", "Ta -1.571 -1.571 1.579", "Ta 3.224 3.224 0.074", "Ta -1.601 -1.601 -1.599", "Ta 3.254 3.254 3.252", "Ta 1.651 5.034 1.651", "Ta 0.002 -3.381 0.002", "Ta -3.383 0 0", "Ta 5.036 1.653 1.652", "Ta 1.653 1.653 5.037", "Ta 0 -0.001 -3.384"]}, "run_times": ["r²SCAN relaxation of the perfect crystal (1 atoms): 8 s on 8 vCPUs (AMD EPYC).", "r²SCAN relaxations and nudged elastic band in the DFT code, in which at least one calculation stopped for want of memory (63 atoms): 3,852 s on 16 vCPUs (AMD EPYC).", "r²SCAN relaxations and nudged elastic band in the DFT code (63 atoms): 237 s on one H100.", "r²SCAN single points along a jump, with their models in local orbitals, in the DFT code (63 atoms): 1,300 s on 16 vCPUs (AMD EPYC).", "PBEsol stresses of the perfect crystal, for its volume, in the DFT code (1 atoms): 8 s on 8 vCPUs (AMD EPYC).", "PBEsol single points along a jump, with their models in local orbitals, in the DFT code (63 atoms): 805 s on 16 vCPUs (AMD EPYC).", "RPBE stresses of the perfect crystal, for its volume, in the DFT code (1 atoms): 8 s on 8 vCPUs (AMD EPYC).", "RPBE single points along a jump, with their models in local orbitals, in the DFT code (63 atoms): 1,757 s on 16 vCPUs (Intel Xeon).", "LAK stresses of the perfect crystal, for its volume, in the DFT code (1 atoms): 8 s on 8 vCPUs (AMD EPYC).", "LAK single points along a jump, with their models in local orbitals, in the DFT code (63 atoms): 1,732 s on 16 vCPUs (Intel Xeon 6975P-C).", "r²SCAN residual resistivity in the DFT code (63 atoms): 242 s on 16 vCPUs (AMD EPYC)."]}